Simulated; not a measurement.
{"formula": "TlCuSn2S4", "space_group": "Cmcm", "property": "optical response and colour of a metal", "method": {"name": "r²SCAN", "program": "dft", "known_error": "In our tests on 21 metals, its reflectance near 633 nm missed the measured one by 4 percentage points in the median, but by 19 to 28 in copper, TiN and AuAl₂, and in an earlier test by 38 in VN."}, "notes": ["The spectrum is that of independent particles, without local fields or spin–orbit coupling. The free electrons' damping isn't calculated, but taken as 0.1 eV. The transitions between bands are smeared by 0.1 eV, and their lifetimes, which would smooth peaks and dips, are left out.", "A reflectance is a flat surface's at normal incidence, and the colour is that of its mirror reflection in daylight. They and ε are means over polarisations. The film is free-standing and has that mean ε, and the sunlight is AM1.5G. The sphere is far smaller than the wavelength, and a value for a range is a mean over photon energy. The dip is the lowest clear local minimum from 390 to 750 nm, and its place is only rough.", "The remaining notes are on the crystal's structure and ground state.", "r²SCAN puts Cu's and Ag's filled d levels too high, so such a compound's gap is typically 0.6 to 1.1 eV too narrow, and can close."], "caution": "Some of these results are doubtful; see the notes after them.", "values": {"unscreened_plasma_energy_of_free_electrons_eV": null, "polarisation_of_plasmon_and_onset": "none, as they are those of the mean ε", "lowest_plasmon_eV": null, "interband_onset_eV": null, "reflectance_percent": {"450 nm": 33, "550 nm": 26, "633 nm": 25, "650 nm": 24}, "permittivity_at_633_nm": {"ε1": 5.3, "ε2": 4.5}, "dip_in_reflectance": {"wavelength_nm": 660, "reflectance_percent": 23}, "interband_ε2": {"0.5 eV": 28, "0.75 eV": 32, "1 eV": 23, "1.25 eV": 14, "1.5 eV": 8.8, "2 eV": 4.4, "3 eV": 9.5, "5 eV": 10}, "colour_CIELAB": {"L*": 59, "a*": 2, "b*": -9, "C*": 9}, "sunlight_absorbed_by_an_opaque_piece_percent": 61, "daylight_through_a_10_nm_film_percent": 59, "width_of_hyperbolic_range_eV": 0.0, "absorption_of_a_small_sphere_in_water_um2_per_um3": {"400 to 700 nm": 9.3, "700 to 1350 nm": 11}, "mean_interband_ε2_from_800_to_2500_nm": 21}, "structure": {"cell": {"a": 3.966, "b": 13.073, "c": 14.103}, "sites": [["Tl", "4c", 0, 0.0995, 0.25], ["Cu", "4c", 0, 0.8243, 0.25], ["Sn", "8f", 0, 0.3679, 0.0574], ["S", "4a", 0, 0, 0], ["S", "4c", 0, 0.4112, 0.25], ["S", "8f", 0, 0.2611, 0.6055]], "relaxed_in": "r²SCAN", "starting_structure": "a calculated one from the Alexandria database"}, "ground_state": {"method": "r²SCAN", "program": "dft", "energy_above_hull_meV_per_atom": 59, "magnetic_order": "none"}, "notes_on_the_results": {"notes": ["In this method it is a semimetal, whose few free carriers depend on how the Fermi level is smeared. Their plasma energy comes out about 1.2 eV (1.4 along a, 0.5 along b and 1.4 along c), which is too rough to count as a value, and the plasmon gets none either.", "Up to 8 eV, the mean ε₂ of the transitions between bands has a local peak of 12 at 3.5 eV. It is already over 1 at 0.3 eV, the lowest energy that is looked at, so no onset is given.", "At 633 nm, by axis, ε is 8.1 + 2.8i along a, 4.5 + 3.0i along b and 3.3 + 7.8i along c. Depending on the polarisation, it reflects 25% along a, 18% along b and 32% along c, a contrast of 14 points.", "Between 0.5 and 5 eV, a small sphere of it in water absorbs with its most prominent peak at 1.48 eV, where its cross-section for each volume is 16 μm² per μm³ and ε is −0.13 + 4.8i for the polarisation that absorbs most. By 5 eV that cross-section has risen further, to 45. The sphere's plasmon needs ε₁ near −3.5 and a small ε₂.", "From 0.84 eV to 1.62 eV, ε₁ is negative for one polarisation and positive for another, and that is the widest of several such stretches. But to count as hyperbolic it has to be larger in size than ε₂ in both, and no such range is 0.05 eV wide. Within that stretch it comes nearest at 1.12 eV, where ε is −7.5 + 14i along a, 12 + 14i along b and −8.8 + 22i along c."]}, "run_times": {"this_property": ["r²SCAN single point with independent-particle optics (16 atoms, 225 k-points, 188 bands, k·p interpolation between the k-points): 59 s on 16 vCPUs (AMD EPYC)."]}}